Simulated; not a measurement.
{"film": "amorphous InGaZnO₄ (cooled at 3 K/ps)", "defect": "an oxygen vacancy", "method": "Plane-wave PAW DFT in VASP 6.6.1, with the potentials In_d, Ga_d_GW, Zn, O and H, at 450 eV, in a periodic amorphous cell of about 72 metal atoms, made self-consistent at the one k-point (¼, ¼, ¼). Each run begins with a rough one in PBEsol, which in a charged cell gives a BRMIX warning, as it starts from neutral atoms. Every run is a single point at a structure that r²SCAN relaxed in our DFT code, in a cell that a learned potential had quenched. A defect's structure is a minimum from a search about one site. It needn't be the lowest there, nor its charge the stable one. The cell has one defect for about 100 O, and a uniform background cancels any charge. Its O are matched to the perfect film's by the least movement, which also names any vacant site, and a distance from the defect is from the nearest of that site and its H. The O K edge is the absorption of X-rays by one O's 1s electron, in the dipole approximation, as the mean of three polarisations. The cell is made self-consistent, without spin, with a whole 1s electron or half of one taken from that O and from the cell, in the meta-GGA r²SCAN or LAK. With that density held, the empty levels are found at four special k-points. A line's energy is its level, plus the cost in total energy of the whole hole in the same functional, plus one constant for each method, which puts crystalline ZnO's highest peak at 537.6 eV, the median of seven published spectra, which span 1.1 eV. Lines are Gaussians, 1 eV wide at half height, and there are no vibrations or excitations of a second electron. Everything is for 528 to 548 eV. The edge is where the cross-section first reaches 0.25 Mb, the mean energy is weighted by it, and a peak is a maximum that stands out by 3% of the highest. An initial-state shift is the depth of r²SCAN's 1s level with no hole, less the mean in the perfect cell. For that, the levels of the half of the atoms that lie furthest from the defect are aligned with the perfect cell's. The O is the hydroxyl's, or at a vacancy the one within 4 Å whose level the vacancy changes most, up or down. It's compared with the O at the same site of the perfect film. A film's spectrum would be the mean over all its O. The initial-state shifts aren't corrected for the charged defect's periodic images or background. In, Ga and Zn count as bonded to O within 2.65, 2.35 and 2.5 Å, and to H within 2.45, 2.2 and 2.25, and H to O within 1.3.", "film's_making": "The film is modelled by 8 cubic, periodic and stoichiometric cells of 168 atoms, with no surface and no hydrogen of their own. A learned potential cooled each from a melt, at 3 K/ps from 1,900 to 700 K, at no pressure. r²SCAN relaxed the cells to zero pressure, though a cube keeps a shear stress of about 1 GPa, and aged them: it put a vacancy (neutral, and +2) or a proton at each O, or a hydride beside each metal atom, relaxed, undid that and relaxed again, and kept any form that was over 0.04 eV lower with no O–O or metal–metal bond. A wider search can still find lower ones. A sputtered or ALD film isn't made so, and its structure may differ.", "known_errors": "At three sites in r²SCAN with a whole hole, a 3×3×3 mesh in place of the four k-points changed the cross-section by 1% on average, and moved the edge and peaks by at most 0.1 eV, though a faint peak can come or go. No larger cell was tried, and no second code has repeated a spectrum.", "lab_check": "Six measured peaks of crystalline β-Ga₂O₃, In₂O₃ and Mg(OH)₂ were compared with our nearest ones. On the scale that we had fixed beforehand, from the highest peaks of ZnO and MgO, r²SCAN's with a whole hole were 1.0 eV off on average, or 30% of the peaks' spacing, which misses our bar of 15%. That matched different peaks of MgO, so after seeing the spectra we set the scale here on ZnO alone. On it the miss is 0.5 eV (15%) with a whole hole in either functional, which is no fresh test. Half a hole does as well on the oxides, but gives no separate first peak in the hydroxide. The heights weren't checked, and we found no measured spectrum of a film like these or of a defect.", "series": "O K edges: oxygen vacancies in amorphous InGaZnO₄ (cooled at 3 K/ps)", "cell": {"name": "cell 1, site 100, from a later search", "atoms_with_no_defect": "In24 Ga24 Zn24 O96", "side_Å": 12.86, "film's_density_g/cm³": 5.88}, "charge": "+2", "metals_about_the_vacant_site_in_the_perfect_film": "Ga3", "atoms_within_4_Å_of_the_defect_or_described_below,_by_their_numbers_in_this_cell,_xyz_in_Å": "the vacant site: 0.00 0.00 0.00; O 129: 1.16 -0.27 0.84; Ga 45: 1.07 -0.40 -1.16; O 91: 0.00 1.21 -1.15; Ga 24: -1.24 1.70 0.32; Ga 47: 1.41 1.10 2.05; Ga 46: 1.38 -2.11 1.08; O 137: -0.14 -1.06 -2.53; O 131: -2.62 0.75 -0.85; O 126: 0.25 2.45 1.57; O 120: 1.91 -2.11 -0.75; O 138: -0.19 -3.00 0.89; O 81: -2.06 1.37 1.94; In 12: -1.56 0.67 -2.72; O 136: 2.41 0.40 -2.23; Zn 68: -1.78 -2.51 1.87; In 10: 1.49 2.42 -2.33; O 115: -1.30 3.49 -0.42; O 124: 0.64 0.59 3.70; Zn 56: -3.64 -0.95 -0.72; O 85: -3.33 -1.59 1.07; O 114: 2.06 3.31 -0.55; In 6: -1.00 -2.95 -2.43", "about_this_form": ["The film doesn't go back once this defect is undone, so its changes include a lasting rearrangement."], "O": "atom 91", "is": "the most changed O within 4 Å", "neighbours_(and_how_many_O_each_metal_has)": "Ga at 1.93 Å (5 O), Ga at 1.99 Å (5 O), In at 2.26 Å (6 O), In at 2.27 Å (6 O)", "from_the_defect_Å": 1.67, "in_the_perfect_film": "Ga at 1.94 Å (5 O), In at 2.16 Å (5 O), In at 2.16 Å (6 O), Ga at 2.31 Å (5 O)", "moved_from_there_Å": 1.06, "initial-state_shift_in_r²SCAN_eV": 0.12, "of_which_the_change_from_the_perfect_film_eV": 0.59, "absorption_in_the_perfect_film": {"cross-section_in_Mb_at_every_0.5_eV_from_528_eV": {"r²SCAN, whole hole": "0.00 0.00 0.00 0.00 0.01 0.03 0.09 0.18 0.28 0.45 0.63 0.69 0.75 0.80 0.72 0.65 0.62 0.67 0.78 0.86 0.91 0.95 0.99 0.97 0.91 0.79 0.62 0.48 0.40 0.35 0.31 0.27 0.26 0.26 0.28 0.33 0.37 0.36 0.35 0.34 0.31", "r²SCAN, half a hole": "0.00 0.00 0.00 0.01 0.03 0.08 0.14 0.21 0.31 0.47 0.56 0.65 0.77 0.78 0.71 0.64 0.62 0.72 0.85 0.91 0.95 1.00 1.08 1.21 1.33 1.20 0.93 0.70 0.56 0.47 0.38 0.33 0.32 0.32 0.37 0.42 0.42 0.42 0.41 0.38 0.35", "LAK, whole hole": "0.00 0.00 0.00 0.00 0.01 0.03 0.09 0.18 0.27 0.43 0.59 0.64 0.73 0.80 0.71 0.63 0.60 0.64 0.76 0.83 0.86 0.90 0.92 0.93 0.90 0.80 0.64 0.48 0.40 0.35 0.31 0.27 0.25 0.26 0.28 0.33 0.37 0.36 0.34 0.33 0.30"}, "peaks_in_eV_(and_Mb)": {"r²SCAN, whole hole": "534.4 (0.80), 539.1 (0.99), 546.1 (0.37)", "r²SCAN, half a hole": "534.3 (0.79), 540.0 (1.33), 545.7 (0.42)", "LAK, whole hole": "534.4 (0.80), 539.3 (0.93), 546.0 (0.37)"}, "edge_eV": {"r²SCAN, whole hole": 531.87, "r²SCAN, half a hole": 531.76, "LAK, whole hole": 531.91}, "mean_energy_eV": {"r²SCAN, whole hole": 538.68, "r²SCAN, half a hole": 538.99, "LAK, whole hole": 538.72}}, "absorption_with_the_defect": {"cross-section_in_Mb_at_every_0.5_eV_from_528_eV": {"r²SCAN, whole hole": "0.00 0.00 0.00 0.00 0.00 0.01 0.03 0.09 0.20 0.39 0.74 1.18 1.29 0.98 0.64 0.53 0.52 0.46 0.41 0.46 0.60 0.72 0.79 0.83 0.82 0.84 0.86 0.76 0.67 0.57 0.49 0.46 0.41 0.38 0.36 0.35 0.33 0.32 0.31 0.30 0.31", "r²SCAN, half a hole": "0.00 0.00 0.00 0.00 0.01 0.03 0.08 0.14 0.22 0.38 0.70 1.08 1.26 1.11 0.86 0.74 0.62 0.48 0.45 0.52 0.65 0.76 0.82 0.84 0.88 1.01 1.06 1.01 0.88 0.76 0.70 0.62 0.57 0.52 0.46 0.41 0.39 0.37 0.34 0.35 0.38", "LAK, whole hole": "0.00 0.00 0.00 0.00 0.00 0.01 0.03 0.10 0.22 0.41 0.76 1.15 1.22 0.91 0.61 0.52 0.50 0.43 0.39 0.45 0.58 0.70 0.75 0.78 0.77 0.80 0.84 0.74 0.66 0.56 0.48 0.45 0.40 0.38 0.37 0.36 0.33 0.31 0.30 0.29 0.31"}, "peaks_in_eV_(and_Mb)": {"r²SCAN, whole hole": "533.8 (1.31), 540.8 (0.87)", "r²SCAN, half a hole": "534.0 (1.26), 540.9 (1.06)", "LAK, whole hole": "533.8 (1.25), 540.9 (0.84)"}, "edge_eV": {"r²SCAN, whole hole": 532.16, "r²SCAN, half a hole": 532.14, "LAK, whole hole": 532.1}, "mean_energy_eV": {"r²SCAN, whole hole": 538.88, "r²SCAN, half a hole": 539.16, "LAK, whole hole": 538.89}}, "change_from_the_perfect_film_eV": {"edge": {"r²SCAN, whole hole": 0.29, "r²SCAN, half a hole": 0.38, "LAK, whole hole": 0.19}, "mean energy": {"r²SCAN, whole hole": 0.2, "r²SCAN, half a hole": 0.16, "LAK, whole hole": 0.17}}, "run_times": ["r²SCAN ground state, with core levels and field gradients, in VASP, 2 runs (167 to 168 atoms): 471 to 599 s each on 16 vCPUs (AMD EPYC, Intel Xeon).", "r²SCAN single point with a core hole, and its absorption at that density, in VASP, 2 runs (167 to 168 atoms): 2,600 to 3,471 s each on 16 vCPUs (AMD EPYC).", "r²SCAN single point with half a core hole, and its absorption at that density, in VASP, 2 runs (167 to 168 atoms): 3,012 to 3,515 s each on 16 vCPUs (AMD EPYC).", "LAK single point with a core hole, and its absorption at that density, in VASP, 2 runs (167 to 168 atoms): 2,305 to 2,596 s each on 16 vCPUs (AMD EPYC).", "LAK ground state, with core levels and field gradients, in VASP, 2 runs (167 to 168 atoms): 669 to 1,133 s each on 16 vCPUs (AMD EPYC, Intel Xeon)."]}